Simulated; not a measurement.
{"formula": "Li2HfO3", "space_group": "C2/c", "property": "point defect", "of": {"defect": "O vacancy", "site": ["O", "8f", 0.2298, 0.4243, 0.5135]}, "method": {"name": "r²SCAN supercell at one k-point, searched from several starting structures in PBEsol, relaxed in VASP, given its energies by single points in our DFT code, corrected for its size, and set against HSE06's band edges", "program": "VASP 6.6.1 for the supercells' structures, with our DFT code for their energies, our DFT code for the band edges and the permittivity, and pydefect 0.10.1 for the correction", "known_error": "Seven anion vacancies' levels were 0.6 eV from measured ones on average; formation energies were 0.5 eV off for Schottky and Frenkel pairs, nearly all in halides, and a like calculation of neutral oxygen vacancies was 0.8 eV off. All those tests but the oxygen vacancies' had VASP's energies for the supercells, and not our DFT code's. The cells weren't relaxed again in our DFT code, which would usually change the energies only slightly. A capture's relaxation and emission peak are more sensitive to that."}, "notes": ["The remaining notes are on the crystal's structure and ground state.", "The gap in r²SCAN is typically 20 to 30% too narrow, by our tests."], "caution": "Some of these results are doubtful; see the notes after them.", "values": {"host_band_gap_eV": 6.02, "stable_charges": [2, 1, 0, -1, -2], "transition_levels": [{"charges": "+2/+1", "above_valence_band_eV": 3.67, "below_conduction_band_eV": 2.34}, {"charges": "+1/0", "above_valence_band_eV": 4.52, "below_conduction_band_eV": 1.5}, {"charges": "0/-1", "above_valence_band_eV": 5.78, "below_conduction_band_eV": 0.24}, {"charges": "-1/-2", "above_valence_band_eV": 5.81, "below_conduction_band_eV": 0.21}], "formation_energy_with_fermi_level_at_valence_band_top_eV": {"+2": -6.87, "+1": -3.19, "0": 1.32, "-1": 7.1, "-2": 12.9}, "formation_energy_with_fermi_level_in_mid_gap_eV": -0.85, "growth_for_these_energies": {"favours_the_defect": "most", "chemical_potentials_from_elements_at_0_K_eV": {"O": -5.91}, "in_equilibrium_with": ["elemental Hf", "solid Li₆Hf₂O₇ from the Materials Project"]}, "opposite_growth": {"chemical_potentials_from_elements_at_0_K_eV": {"O": -1.1}, "in_equilibrium_with": ["O₂ gas at 1000 K and 1 bar"], "adds_to_formation_energy_eV": 4.81}, "unpaired_electrons": {"+2": 0, "+1": 1, "0": 0, "-1": 1, "-2": 2}, "capture_of_a_carrier": {"charge_before": 1, "captures": "hole", "zero_phonon_line_eV": 3.67, "relaxation_energy_eV": null, "mean_phonon_energy_meV": null, "huang_rhys_factor": null, "classical_barrier_to_nonradiative_capture_eV": null, "emission_peak_if_radiative_eV": null, "emission_width_at_300_K_eV": null}}, "structure": {"cell": {"a": 5.363, "b": 8.967, "c": 5.359, "beta": 112.29}, "sites": [["Li", "4e", 0, 0.2407, 0.25], ["Li", "4e", 0, 0.9249, 0.25], ["Hf", "4e", 0, 0.5913, 0.25], ["O", "4c", 0.25, 0.25, 0], ["O", "8f", 0.2298, 0.4243, 0.5135]], "relaxed_in": "r²SCAN", "starting_structure": "a calculated one from the Materials Cloud three-dimensional crystals database, as copied in the data set Massive Atomic Diversity"}, "ground_state": {"method": "r²SCAN", "program": "our DFT code", "energy_above_hull_meV_per_atom": 0, "magnetic_order": "none"}, "notes_on_the_results": {"notes": ["Charges from +2 to −2 were calculated, in a supercell of 96 atoms whose images lie 10.7 Å apart. There, at one mean-value k-point, away from Γ, VASP relaxed 14 defect structures with PBEsol, and then, with r²SCAN, the best at each charge that the defect held. A relaxation stops, often at its first step in the second functional, once it is predicted to gain under 4 meV more in the first or 8 meV in the second, and that gain is counted. One that runs out of steps may have up to 50 meV left. The size correction (after Kumagai and Oba) uses a static permittivity of 19 to 47 by axis. Of two sites it is on the one that is lowest at a charge of +2, by 0.66 eV in PBEsol. Its other charges were started only there, and on another site its levels may differ.", "Aligned by the mean electrostatic potential, HSE06's valence-band top lies 0.75 eV below r²SCAN's, and its conduction-band bottom 0.30 eV above r²SCAN's, whose gap is 4.97 eV with the supercell's settings. These values leave out spin–orbit coupling, which narrows the ground state's gap by 0.02 eV. Unless it is said below, a deep level stays put while those edges move, so its depth changes by that edge's shift.", "The formation energies and levels are from single points in our DFT code with r²SCAN, at the same k-point, on the structures that VASP relaxed: the perfect cell's and the defect's at charges of +2, +1, 0, −1 and −2. The elements' energies are our DFT code's too, as the chemical potentials are. The structures, the spins, the orbitals that decide which states count and the relaxation that follows a capture are VASP's. So are r²SCAN's own gap and band edges above, and the energy by which the perfect crystal traps a carrier, which therefore compares only roughly with the energies here.", "At a charge of +2, its 4 nearest Li (at first 2.03 to 2.38 Å away) move about 0.3 Å outwards, and its 2 nearest Hf (at first 2.09 Å away) move about 0.25 Å outwards. At a charge of +1, with one unpaired electron and 55% of the atoms' spin on two Hf, its 4 nearest Li (at first 2.03 to 2.38 Å away) move about 0.2 Å outwards, and its 2 nearest Hf (at first 2.09 Å away) move about 0.1 Å outwards. At a charge of 0, its 4 nearest Li (at first 2.03 to 2.38 Å away) move about 0.1 Å outwards, and its 2 nearest Hf (at first 2.09 Å away) move by under 0.05 Å on average. At a charge of −1, with one unpaired electron and 70% of the atoms' spin on two Hf, its 4 nearest Li (at first 2.03 to 2.38 Å away) move about 0.1 Å outwards, and its 2 nearest Hf (at first 2.09 Å away) move about 0.05 Å inwards. At a charge of −2, with two unpaired electrons and 82% of the atoms' spin on two Hf, its 4 nearest Li (at first 2.03 to 2.38 Å away) move about 0.05 Å outwards, and its 2 nearest Hf (at first 2.09 Å away) move about 0.2 Å inwards.", "At a charge of +1 the defect can capture a hole from the valence-band top, which frees 3.67 eV. The energy that the atoms then give to phonons is too sensitive to the small forces that were left on the initial structure, so it isn't given, and nor is what follows from it. Any error in HSE06's gap passes into these energies. The hole is taken from its band's edge, though by this method it first traps itself in this crystal, by 0.77 eV, which would lower the zero-phonon line by as much.", "That near the conduction-band bottom, and at so high a charge, (−1/−2) may not lie in the gap at all, given the error of the correction for the cell's size.", "O₂ is taken as no richer than at 1000 K and 1 bar, and all else is at 0 K. With the Fermi level less than 3.43 eV above the valence-band top its energy is below zero, so it would form until it had pushed the Fermi level back.", "The level (0/−1) lies inside r²SCAN's own conduction band, and would leave the gap if it moved with that edge to HSE06's. The level (−1/−2) lies inside r²SCAN's own conduction band, and would leave the gap if it moved with that edge to HSE06's. By this method, the last electron at a charge of −1 and −2 is bound hardly more deeply, if at all, than one that traps itself in the perfect crystal, which gains 0.32 eV with its self-interaction avoided. So it may belong or pass to the host, and those charges may not be stable. The charge −1 is stable by only 0.02 eV, which is within this method's error, so it may not be stable at all. Each charge's spin was chosen at a k-point that splits degenerate levels, and in PBEsol unless another came close there, so a higher one may be the true one. HSE06 often makes so wide a gap too narrow, by a few tenths of an eV or, in the widest, by over 2 eV, so levels may lie further from one edge or both than is given, and one just inside the true gap may be missed. The edges' error also passes into the formation energies of charged states, and of those with a shallow or localised carrier."]}, "run_times": {"this_property": ["Our DFT code, r²SCAN single point, 7 runs: from 6 s (12 atoms, 84 k-points) to 3.1 min (95 atoms, 1 k-point, spin-polarised, charged cell) on 4 vCPUs (Intel Xeon), summing to 10 min.", "Our DFT code, HSE06 single point with band energies (12 atoms, 60 k-points, bands at 3 k-points): 42 s on 16 vCPUs (Intel Xeon).", "Our DFT code, r²SCAN single point with band energies (12 atoms, 180 k-points, bands at 4 k-points): 26 s on 4 vCPUs (Intel Xeon 6975P-C).", "Our DFT code, r²SCAN DFPT Γ-point phonons, permittivity and Born charges with their ground state (12 atoms, 84 k-points, further k-points of its own for the field's response): 33 s on 4 vCPUs (AMD EPYC 9R45).", "pydefect, finite-size charge corrections, 18 runs: 2 to 4 s each on 4 vCPUs, summing to 48 s.", "Its runs, timed or not, include those on the perfect crystal, and any on an element, but not those behind its hull of competing phases."]}}